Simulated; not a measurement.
{"formula": "HgZnSe2", "space_group": "Pmn2_1", "property": "Seebeck coefficient against doping and temperature", "of": {"carriers": "holes"}, "method": {"name": "Boltzmann equation at a constant relaxation time, on r²SCAN's bands with spin–orbit coupling and without rVV10", "program": "The DFT code and BoltzTraP2 26.3.1", "known_error": "In our tests on 18 doped crystals with gaps under 1 eV in r²SCAN, it missed 76 measured coefficients by 24 μV/K in the median, and nine in ten by under 100. Our checks add no k-points between the lines that a note describes, so a value can occasionally be off by several times what they show, above all where many bands cross near an edge, as in a supercell."}, "notes": ["The undoped values hang on the gap, and the coefficient above all on the assumption that electrons and holes have the same relaxation time. At 300 K they hold only for a perfect crystal, since a real one's defects can outnumber so few carriers.", "Each mass is that of one parabolic band with as many holes and the same conductivity or Seebeck coefficient. Those are of the holes alone, and count the undoped crystal's own among them.", "While one sign of carrier conducts, the coefficient depends on how the relaxation time changes with energy, and not on its length. The second set of values has scattering in proportion to the density of states, which in doped crystals missed measurements by more, nearly always falling short, and sometimes had the wrong sign.", "Doping only moves the Fermi level in the static crystal's bands, which is crude at 10²¹ per cm³. Phonon drag and polarons are left out, and whether the crystal can be so doped or so heated isn't calculated."], "caution": "Some of these results are doubtful; see the notes after them.", "values": {"net_doping_per_cm3": [1e+18, 1e+19, 1e+20, 1e+21], "seebeck_coefficient_microvolt_per_K": {"300 K": [460, 272, 123, 35], "600 K": [null, 371, 200, 72], "900 K": [-120, 226, 252, 108]}, "seebeck_coefficient_with_scattering_by_density_of_states_microvolt_per_K": {"300 K": [332, 161, 64, 7], "600 K": [-314, null, 122, 25], "900 K": [-168, -246, null, 45]}, "seebeck_coefficient_by_axis_microvolt_per_K": {"a": {"300 K": [452, 264, 116, 23], "600 K": [258, 364, 185, 52], "900 K": [-32, 297, 233, 83]}, "b": {"300 K": [null, null, null, 63], "600 K": [null, 396, 287, 119], "900 K": [-213, 0, 334, 159]}, "c": {"300 K": [492, 302, 138, 43], "600 K": [40, 389, 217, 85], "900 K": [-140, 207, 271, 120]}}, "conductivity_over_relaxation_time_1e18_per_ohm_m_s": {"300 K": [0.059, 0.56, 4.4, 29], "600 K": [0.092, 0.43, 3.9, 29], "900 K": [0.58, 0.52, 3.5, 28]}, "conductivity_over_relaxation_time_by_axis_1e18_per_ohm_m_s": {"a": {"300 K": [0.14, 1.3, 9.7, 49], "600 K": [0.15, 0.92, 8.1, 47], "900 K": [0.69, 0.91, 6.8, 45]}, "b": {"300 K": [null, null, null, 13], "600 K": [null, 0.076, 0.76, 14], "900 K": [0.54, 0.25, 1.0, 15]}, "c": {"300 K": [0.032, 0.32, 3.0, 25], "600 K": [0.073, 0.29, 2.8, 26], "900 K": [0.52, 0.42, 2.7, 25]}}, "undoped_seebeck_coefficient_microvolt_per_K": {"300 K": -412, "600 K": -210, "900 K": -147}, "undoped_seebeck_coefficient_with_scattering_by_density_of_states_microvolt_per_K": {"300 K": -509, "600 K": -235, "900 K": -152}, "undoped_seebeck_coefficient_by_axis_microvolt_per_K": {"a": {"300 K": null, "600 K": -126, "900 K": -80}, "b": {"300 K": null, "600 K": null, "900 K": -212}, "c": {"300 K": null, "600 K": -234, "900 K": -163}}, "undoped_conductivity_over_relaxation_time_1e18_per_ohm_m_s": {"300 K": null, "600 K": 0.15, "900 K": 0.67}, "undoped_conductivity_over_relaxation_time_by_axis_1e18_per_ohm_m_s": {"a": {"300 K": null, "600 K": 0.17, "900 K": 0.77}, "b": {"300 K": null, "600 K": null, "900 K": 0.65}, "c": {"300 K": null, "600 K": 0.13, "900 K": 0.61}}, "undoped_carriers_of_each_sign_per_cm3": {"300 K": 4400000000000000.0, "600 K": 3.5e+17, "900 K": 2e+18}, "fermi_level_below_the_valence_band_top_eV": {"300 K": [-0.06, 0.0, 0.08, 0.31], "600 K": [-0.2, -0.09, 0.05, 0.3], "900 K": [-0.3, -0.19, -0.01, 0.28]}, "conductivity_mass_in_electron_masses": {"300 K": [0.48, 0.51, 0.64, 0.96], "600 K": [0.65, 0.66, 0.72, 0.97], "900 K": [0.77, 0.77, 0.8, 1.0]}, "seebeck_mass_in_electron_masses": {"300 K": [0.77, 0.81, 1.0, 1.2], "600 K": [null, 0.98, 1.0, 1.2], "900 K": [1.1, 1.1, 1.1, 1.3]}, "highest_power_factor_over_relaxation_time_1e10_W_per_m_K2_s": {"300 K": 6.6, "600 K": null, "900 K": 33}, "doping_at_that_power_factor_per_cm3": {"300 K": 9e+19, "600 K": null, "900 K": 1e+21}, "seebeck_coefficient_at_that_power_factor_microvolt_per_K": {"300 K": 130, "600 K": null, "900 K": 108}, "gap_of_these_bands_eV": 0.31}, "structure": {"cell": {"a": 4.133, "b": 8.349, "c": 5.893}, "sites": [["Hg", "2a", 0, 0.1431, 0], ["Zn", "2a", 0, 0.6184, 0.0017], ["Se", "2a", 0, 0.3952, 0.7301], ["Se", "2a", 0, 0.864, 0.7813]], "relaxed_in": "r²SCAN+rVV10", "starting_structure": "a calculated one from the Alexandria database"}, "ground_state": {"method": "r²SCAN+rVV10", "program": "dft", "energy_above_hull_meV_per_atom": 24, "magnetic_order": "none"}, "notes_on_the_results": {"notes": ["The undoped crystal's own electrons and holes change the coefficient by 10 μV/K or more up to 10¹⁹ per cm³ at 600 K and up to 10¹⁹ at 900 K, and the second set's often at heavier doping and lower temperature too. Those values, of which some even have their sign reversed, hang on the gap, and on giving electrons and holes the same relaxation time. r²SCAN usually makes a gap too narrow.", "The bands have a gap of 0.31 eV, against a gap of 0.38 eV without spin–orbit coupling.", "Within 0.3 eV of their top, the valence bands have maxima at Γ (one valley) and at Γ (one valley, 0.12 eV lower).", "The sums count the calculated bands' states within 1.2 eV of the band edges, with BoltzTraP2's limit on the Fermi function's argument (fd._FD_XMAX) set to 60. For the second set, our script finds the mean squared velocity at each energy in bins of 0.005 meV, on up to eight randomly shifted k-meshes.", "BoltzTraP2 interpolated the bands from 601 k-points that symmetry leaves distinct, and misses further points near the edges by about 1 meV. The crystal's lattice planes lie up to 8.3 Å apart, so each k-point near a band edge was put on a line of 12 across the zone, at right angles to those planes. As a check, the sums were repeated with lines of half as many, and with a Fourier series that is smoother from one line to the next, each time with other random shifts. That changes the given tables of Seebeck coefficients and conductivities by 5% or less, with a coefficient's size taken as at least 86 μV/K and at most 500. Any that it changes by over 5%, or doesn't give, is null, as is an axis's coefficient wherever its conductivity is. So is any mass or power factor that rests on one, or itself changes by over 10%, or whose best doping isn't settled.", "The values without an axis are for grains of all orientations side by side. It can conduct under 5% as well along b as it does at best, so the coefficient there is of little use, and a few carriers of the other sign can set it.", "The highest power factor is sought among the dopings of 10¹⁷ to 10²¹ per cm³ that give the coefficient the carriers' own sign, and leave the Fermi level within 0.5 eV of the gap. At 900 K it is still rising at one of those limits.", "The remaining notes are on the crystal's structure and ground state.", "Another structure of this formula, one from Alexandria in space group I-42d, lies 7 meV per atom below the crystal.", "In r²SCAN+rVV10, a gap as narrow as this crystal's is often half the real one, or less."]}, "run_times": {"this_property": ["r²SCAN single point, 2 runs (8 atoms): 9 s (48 k-points) and 20 s (210 k-points) on 4 vCPUs (AMD EPYC).", "r²SCAN single point with band energies (8 atoms, 108 k-points, bands at 138 k-points): 14 s on 16 vCPUs (AMD EPYC).", "r²SCAN single point with band energies, 2 runs (8 atoms, 108 k-points, bands at 4 k-points): 14 to 16 s each on 4 vCPUs (AMD EPYC).", "r²SCAN+SOC single point with band energies, 4 runs (8 atoms, 96 k-points): from 17 s (bands at 29 k-points) to 46 s (bands at 87 k-points) on 16 vCPUs (AMD EPYC), summing to 2.0 min.", "r²SCAN+SOC single point with band energies, 2 runs (8 atoms, 96 k-points, bands at 186 k-points): 4.9 to 5.9 min each on 4 vCPUs (Intel Xeon).", "BoltzTraP2, band interpolation and Boltzmann transport, 3 runs (8 atoms, 10 bands): from 25 s to 44 s (both of those: 601 irreducible k-points) on 4 vCPUs (AMD EPYC), summing to 1.8 min.", "BoltzTraP2, band interpolation and search for valleys (8 atoms, 10 bands, 235 irreducible k-points): 9 s on 4 vCPUs (Intel Xeon).", "Together these used 91 vCPU-minutes."]}}